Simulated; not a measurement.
{"formula": "BaAg2SnSe4", "space_group": "I222", "property": "infrared spectrum", "method": {"name": "r²SCAN+rVV10, from the harmonic vibrations at Γ and the Born charges, with the response to a field in r²SCAN", "program": "dft", "known_error": "In our tests of r²SCAN on 200 measured infrared and Raman lines of 41 crystals, half of the frequencies were within 1.6% and nine in ten within 7%, soft ones worst, but no intensity was compared with a measurement."}, "notes": ["By symmetry, the optical modes are 4A, seen in Raman spectra alone; and 5B1 + 6B2 + 6B3, seen in both Raman and infrared spectra.", "Only a few kinds of bond are examined in naming a mode's motion, so it may also stretch others.", "The lines are at their harmonic, transverse frequencies. Stability away from Γ wasn't calculated. Intensities are areas, averaged over directions and for a mole of the formula as it's written. A relative one has the largest as 100, and is null where symmetry forbids the line. Brackets give the direction of the field that is absorbed. Only the main shares of the kinetic energy are given.", "The values leave out spin–orbit coupling.", "The remaining notes are on the crystal's structure and ground state.", "r²SCAN+rVV10 puts Cu's and Ag's filled d levels too high, so such a compound's gap is typically 0.6 to 1.1 eV too narrow, and can close."], "caution": "Some of these results are doubtful; see the notes after them.", "values": {"infrared_active_lines": 17, "strongest_line_cm-1": 237, "its_intensity_km_per_mol": 167, "total_intensity_km_per_mol": 1066, "highest_polar_longitudinal_frequency_cm-1": 249, "lines": [{"frequency_cm-1": 35, "symmetry": "B3 (∥ a)", "relative_intensity": 0, "raman_active": true, "kinetic_energy": "Ba 38%, Ag 34%, Se 27%"}, {"frequency_cm-1": 41, "symmetry": "B2 (∥ b)", "relative_intensity": 1, "raman_active": true, "kinetic_energy": "Ag 50%, Se 26%, Ba 19%"}, {"frequency_cm-1": 42, "symmetry": "B1 (∥ c)", "relative_intensity": 3, "raman_active": true, "kinetic_energy": "Ag 71%"}, {"frequency_cm-1": 49, "symmetry": "B3 (∥ a)", "relative_intensity": 8, "raman_active": true, "kinetic_energy": "Ag 65%, Se 18%"}, {"frequency_cm-1": 60, "symmetry": "B2 (∥ b)", "relative_intensity": 38, "raman_active": true, "kinetic_energy": "Se 31%, Ag 29%, Ba 25%", "motion": "stretches Ag–Se"}, {"frequency_cm-1": 66, "symmetry": "A", "relative_intensity": null, "raman_active": true, "kinetic_energy": "Ag 100%"}, {"frequency_cm-1": 71, "symmetry": "B2 (∥ b)", "relative_intensity": 5, "raman_active": true, "kinetic_energy": "Ag 42%, Se 34%, Sn 20%"}, {"frequency_cm-1": 85, "symmetry": "B1 (∥ c)", "relative_intensity": 14, "raman_active": true, "kinetic_energy": "Ba 48%, Sn 26%, Se 24%"}, {"frequency_cm-1": 96, "symmetry": "B3 (∥ a)", "relative_intensity": 0, "raman_active": true, "kinetic_energy": "Se 37%, Sn 35%, Ag 18%"}, {"frequency_cm-1": 103, "symmetry": "B3 (∥ a)", "relative_intensity": 52, "raman_active": true, "kinetic_energy": "Se 70%, Ba 25%"}, {"frequency_cm-1": 103, "symmetry": "A", "relative_intensity": null, "raman_active": true, "kinetic_energy": "Se 100%"}, {"frequency_cm-1": 107, "symmetry": "B2 (∥ b)", "relative_intensity": 47, "raman_active": true, "kinetic_energy": "Se 65%, Ba 34%"}, {"frequency_cm-1": 127, "symmetry": "B1 (∥ c)", "relative_intensity": 92, "raman_active": true, "kinetic_energy": "Se 67%, Ba 21%"}, {"frequency_cm-1": 135, "symmetry": "A", "relative_intensity": null, "raman_active": true, "kinetic_energy": "Se 100%", "motion": "stretches Ag–Se"}, {"frequency_cm-1": 144, "symmetry": "B1 (∥ c)", "relative_intensity": 13, "raman_active": true, "kinetic_energy": "Se 98%", "motion": "stretches Ag–Se"}, {"frequency_cm-1": 190, "symmetry": "B3 (∥ a)", "relative_intensity": 75, "raman_active": true, "kinetic_energy": "Ag 52%, Se 48%", "motion": "stretches Ag–Se"}, {"frequency_cm-1": 192, "symmetry": "B2 (∥ b)", "relative_intensity": 50, "raman_active": true, "kinetic_energy": "Ag 49%, Se 46%", "motion": "stretches Ag–Se"}, {"frequency_cm-1": 194, "symmetry": "A", "relative_intensity": null, "raman_active": true, "kinetic_energy": "Se 100%", "motion": "stretches Sn–Se"}, {"frequency_cm-1": 236, "symmetry": "B1 (∥ c)", "relative_intensity": 66, "raman_active": true, "kinetic_energy": "Se 57%, Sn 42%", "motion": "stretches Sn–Se"}, {"frequency_cm-1": 237, "symmetry": "B3 (∥ a)", "relative_intensity": 100, "raman_active": true, "kinetic_energy": "Se 60%, Sn 39%", "motion": "stretches Sn–Se"}, {"frequency_cm-1": 238, "symmetry": "B2 (∥ b)", "relative_intensity": 73, "raman_active": true, "kinetic_energy": "Se 59%, Sn 40%", "motion": "stretches Sn–Se"}]}, "structure": {"cell": {"a": 7.14, "b": 7.463, "c": 8.339}, "sites": [["Ag", "4i", 0, 0, 0.3208], ["Ba", "2b", 0.5, 0, 0], ["Sn", "2d", 0, 0.5, 0], ["Se", "8k", 0.205, 0.3019, 0.1738]], "relaxed_in": "r²SCAN+rVV10", "starting_structure": "a measured one from the Crystallography Open Database"}, "ground_state": {"method": "r²SCAN+rVV10", "program": "dft", "energy_above_hull_meV_per_atom": 0, "magnetic_order": "none"}, "notes_on_the_results": {"notes": ["The second strongest line, at 127 cm⁻¹, is 92% as strong as the strongest, so a small error could make them change places.", "The Born charges, as means over directions and each element's atoms, are 1.08 for Ag, 2.82 for Ba, 2.95 for Sn and −1.98 for Se. A line's dipole needn't follow from the mean Born charges, since their principal values run from 0.58 to 1.43 for Ag and from −2.50 to −1.54 for Se."]}, "run_times": {"this_property": ["r²SCAN+rVV10 finite-difference Γ-point phonons with their ground state (8 atoms, 192 k-points): 98 s on 16 vCPUs (AMD EPYC).", "r²SCAN DFPT permittivity and Born charges with their ground state (8 atoms, 192 k-points, 8×8×8 k-mesh for the density and further k-points of its own for the field's response): 73 s on 16 vCPUs (AMD EPYC).", "Together these used 46 vCPU-minutes."]}}